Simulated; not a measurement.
{"formula": "Tb3GaO6", "space_group": "Cmc2_1", "property": "spontaneous polarisation and its reversal", "method": {"name": "r²SCAN, by the Berry phase along a path from a relaxed non-polar structure, at 0 K", "program": "Our DFT code, with our own scripts for that structure, the path, the branch and the barrier", "known_error": "In our tests on 22 ferroelectric phases, the polarisation at 0 K was typically 28% from the one measured at finite temperature and usually too high, by half or more in all five with barriers under 5 meV per atom. At worst it was 6.6 times the measured one in SrBi₂Ta₂O₉ and 3.5 times in Sn₂P₂S₆, or 1.9 and 2.3 times other published values, which we took up only after seeing those misses. No measurement tests the barrier or the field."}, "notes": ["The polarisation by this route is the change from the reference, a non-polar structure halfway to the reversed crystal, on the one branch that the Berry phase follows over 7 points of a path from there to the crystal, which are interpolated and not relaxed. It is the charge that this route carries, and one that moves other atoms, or turns whole molecules, can give another size or the opposite sign.", "The reference was relaxed with its symmetry held, and is given with its own axes, origin and order of sites.", "The reference is the top of the path. Another route could be easier.", "The ideal field comes from the path's steepest slope of the energy against the polarisation, with the whole crystal turning over at once. Real crystals switch at far lower fields, by moving the walls between domains, if they don't break down first.", "Of six far references that were found, DFT was given only the two that a learned potential, PET-OMat, chose after relaxing each itself. No value here is the potential's.", "References were sought only in the crystal's primitive cell. An antipolar order that needs a larger cell wasn't tried, and could lie far lower, even below the crystal.", "The tests that give the known error had no compound of Tb.", "Beside a near reference, a far one is taken for the top of the polar well only where a firm path with a low barrier leads to it.", "The remaining notes are on the crystal's structure and ground state.", "Tb is calculated as trivalent, with its 4f electrons held in the core, so their moment and levels are left out. Its PAW file is pslibrary's, regenerated with an added f projector that was set by agreement with VASP.", "Tb's filled 4f level can really lie above the anions' bands, and narrow the gap greatly.", "The gap in r²SCAN is usually too narrow, unless a real 4f level lies inside it."], "caution": "Some of these results are doubtful; see the notes after them.", "values": {"spontaneous_polarisation_μC_per_cm2": null, "switching_barrier_upper_bound_meV_per_atom": 226, "polar_well_depth_upper_bound_meV_per_atom": 226, "ideal_switching_field_upper_bound_MV_per_cm": 191, "polarisation_by_this_route_μC_per_cm2": 33.1, "its_components_along_the_axes_μC_per_cm2": {"c": 33.1}, "quanta_between_branches_μC_per_cm2": {"c": 32.4}, "shifts_along_the_polarisation_Å": {"Tb1": -0.02, "Tb2": 0.24, "Ga": 0.41, "O1": -0.23, "O2": -0.19, "O3": 0.1, "O4": 0.11}, "reference_band_gap_eV": 2.33, "reference_energy_above_the_crystal_meV_per_atom": 226, "reference_structure": {"space_group": "C2/c", "cell": {"a": 9.002, "b": 10.919, "c": 5.512, "beta": 91.12}, "sites": [["Tb", "4e", 0, 0.6074, 0.25], ["Tb", "8f", 0.2211, 0.1177, 0.7205], ["Ga", "4e", 0, 0.1425, 0.25], ["O", "4a", 0, 0, 0], ["O", "4c", 0.25, 0.25, 0], ["O", "8f", 0.0923, 0.2461, 0.4667], ["O", "8f", 0.1505, 0.4984, 0.0167]]}}, "structure": {"cell": {"a": 8.885, "b": 11.135, "c": 5.429}, "sites": [["Tb", "4a", 0, 0.1026, 0], ["Tb", "8b", 0.1929, 0.3946, 0.0473], ["Ga", "4a", 0, 0.3071, 0.5786], ["O", "4a", 0, 0.2841, 0.2439], ["O", "4a", 0, 0.4606, 0.7187], ["O", "8b", 0.1573, 0.237, 0.7549], ["O", "8b", 0.1601, 0.0158, 0.2747]], "relaxed_in": "r²SCAN", "starting_structure": "a measured one from the Crystallography Open Database"}, "ground_state": {"method": "r²SCAN", "program": "our DFT code", "energy_above_hull_meV_per_atom": 0, "magnetic_order_without_4f_moments": "none"}, "notes_on_the_results": {"notes": ["The polarisation is given as this route's and not as the crystal's, since the route carries so little charge for its barrier that a field is unlikely to drive it.", "The shifts of the crystal's sites run from the reference to the crystal, and are measured from the mean of the O atoms. The largest shift in any direction is 0.79 Å, of Ga.", "The path has a gap at every point that was calculated.", "Another reference, in space group P2_1/m, lies 258 meV per atom above the crystal. Its unrelaxed path's barrier is 258 meV per atom. It gives the same polarisation.", "Another reference, in space group C2/c, lies 255 meV per atom above the crystal. Its unrelaxed path's barrier is 312 meV per atom. By that route the polarisation would be 15.5 μC/cm² along −c, since other atoms end in other places, and so more or less charge is carried across the crystal.", "Another reference, in space group C2/c, lies 387 meV per atom above the crystal. Its unrelaxed path's barrier is 387 meV per atom. It gives the same polarisation.", "The search went on to far references, which take a large shear, or a shift of over 1.2 Å for some atom or 0.56 Å as a root mean square. Their paths' values are printed only for comparison, since a real crystal may well not switch by so long a route.", "A far one, in space group P2_1/c, lies 147 meV per atom above the crystal. Its unrelaxed path's barrier is 405 meV per atom, and it carries 64.1 μC/cm².", "A far one, in space group P-1, lies 169 meV per atom above the crystal. Its unrelaxed path's barrier is 433 meV per atom, and it carries 33.1 μC/cm²."]}, "run_times": {"this_property": ["Our DFT code, r²SCAN relaxation, 11 runs (20 atoms): from 7 s (36 k-points, 2 steps) to 24 s (48 k-points, 12 steps) on 16 vCPUs (AMD EPYC), summing to 2.5 min.", "Our DFT code, r²SCAN single point, 6 runs (20 atoms): from 10 s (144 k-points) to 19 s (160 k-points) on 16 vCPUs, summing to 81 s.", "Our DFT code, r²SCAN single point with band energies, 8 runs (20 atoms): from 8 s (36 k-points, bands at 37 k-points) to 24 s (36 k-points, bands at 100 k-points) on 16 vCPUs, summing to 1.9 min.", "Our DFT code, r²SCAN single point with band energies, 5 runs (20 atoms, 36 k-points): from 13 s (bands at 5 k-points) to 18 s (bands at 11 k-points) on 4 vCPUs (AMD EPYC), summing to 80 s.", "Our DFT code, r²SCAN single point with Berry-phase polarisation, 22 runs (20 atoms): from 9 s to 30 s (both of those: 150 k-points) on 16 vCPUs, summing to 5.9 min.", "Our DFT code, r²SCAN single point with Berry-phase polarisation, 25 runs (20 atoms): from 24 s to 38 s (both of those: 80 k-points) on 4 vCPUs (AMD EPYC), summing to 13 min.", "The learned potential PET-OMat, screening of polarisation-switching paths (20 atoms, 6 paths): 32 s on 4 vCPUs (AMD EPYC).", "Together these used 4.1 vCPU-hours."]}}